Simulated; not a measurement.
{"formula": "Zn2TiWO6", "space_group": "R3", "property": "a calculation that gave no result", "of": {"calculation": "magnetocrystalline anisotropy", "settings": {"functional": "r2SCAN", "self-consistent": false}}, "method": {"name": "magnetocrystalline anisotropy, for the crystal as relaxed in r²SCAN+U (U = 1.4 eV on Ti and 3 eV on W)", "program": "dft"}, "notes": ["The remaining notes are on the crystal's structure and ground state.", "The gap in r²SCAN+U may be too narrow, but a U on Mo or W can also open a gap in a crystal that is really a metal.", "The magnetic orders were compared without spin–orbit coupling, which is strong on W, and can change which is lowest.", "r²SCAN+U can choose the wrong magnetic order, or give one to a crystal that really has none."], "caution": "The crystal's structure or ground state is in some doubt; see the notes after the results.", "structure": {"cell": {"a": 5.163, "c": 13.886}, "sites": [["Zn", "3a", 0, 0, 0], ["Zn", "3a", 0, 0, 0.4885], ["Ti", "3a", 0, 0, 0.2184], ["W", "3a", 0, 0, 0.715], ["O", "9b", -0.0036, 0.6303, 0.9573], ["O", "9b", 0.0438, 0.3509, 0.793]], "relaxed_in": "r²SCAN+U (U = 1.4 eV on Ti and 3 eV on W)", "starting_structure": "a calculated one from the Alexandria database"}, "ground_state": {"method": "r²SCAN+U", "program": "dft", "energy_above_hull_meV_per_atom": 81, "magnetic_order": "antiferromagnetic"}, "notes_on_the_results": {"notes": ["The anisotropy is not settled, since r²SCAN loses the gap that the crystal has in its ground state; and since the spins' response to spin–orbit coupling could not be solved in second variation. The finest k-mesh has 196 points, with a smearing of 0.1 eV.", "The remaining notes are on the crystal's structure and ground state.", "The lowest calculated mixture of competing phases rests on the fitted energy of W, with which that metal's compounds are usually off by 0.1 eV for each of its atoms, and seldom by over 0.3. Alloys and other metal-rich compounds of W are left out in r²SCAN+U, and one of them might lower the mixture."]}, "run_times": {"this_calculation": ["r²SCAN single point with force-theorem magnetic anisotropy, stopped by an error (20 atoms, 49 k-points, spin-polarised): 29 s on 16 vCPUs (AMD EPYC).", "r²SCAN single point (20 atoms, 49 k-points, spin-polarised): 32 s on 4 vCPUs (AMD EPYC).", "r²SCAN single point (20 atoms, 196 k-points, spin-polarised): 25 s on 16 vCPUs (AMD EPYC).", "pymatgen, Ewald sums of magnetic dipoles: 2 s on 4 vCPUs (AMD EPYC).", "Together these used 17 vCPU-minutes."]}}